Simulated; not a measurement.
{"formula": "Cs2NaCl3", "space_group": "Cmcm", "property": "electric field gradients and quadrupole couplings", "method": {"name": "r²SCAN+rVV10", "program": "dft", "known_error": "In our tests on 74 crystals, 83 quadrupole couplings of various elements lay typically 10% from the measured ones, and within 25% four times in five, though small ones can be far off."}, "notes": ["The gradients are for atoms at rest. Vzz is the tensor's principal value of largest size. A coupling is the size of eQVzz/h, for the isotope's tabulated quadrupole moment Q (Stone, IAEA, INDC(NDS)-0833, 2021). A site's number counts its element's sites in the structure's order.", "The remaining notes are on the crystal's structure and ground state.", "The gap of a halide in r²SCAN+rVV10 is typically 25 to 35% too narrow, by our tests."], "caution": "Some of these results are doubtful; see the notes after them.", "structure": {"cell": {"a": 4.316, "b": 23.849, "c": 7.836}, "sites": [["Cs", "4c", 0, 0.0045, 0.25], ["Cs", "4c", 0, 0.8301, 0.25], ["Na", "4c", 0, 0.6546, 0.25], ["Cl", "4c", 0, 0.2176, 0.25], ["Cl", "8f", 0, 0.4164, 0.0086]], "relaxed_in": "r²SCAN+rVV10", "starting_structure": "a calculated one from the Alexandria database"}, "values": {"sites": {"Cs1": {"Vzz_1e21_V_per_m2": 3.36, "asymmetry": 0.71, "isotope": "133Cs", "quadrupole_coupling_size_MHz": 0.279, "highest_NQR_line_MHz": 0.057}, "Cs2": {"Vzz_1e21_V_per_m2": -3.13, "asymmetry": 0.45, "isotope": "133Cs", "quadrupole_coupling_size_MHz": 0.26, "highest_NQR_line_MHz": 0.054}, "Na": {"Vzz_1e21_V_per_m2": 0.25, "asymmetry": 0.4, "isotope": "23Na", "quadrupole_coupling_size_MHz": 0.624, "highest_NQR_line_MHz": 0.32}, "Cl1": {"Vzz_1e21_V_per_m2": 0.66, "asymmetry": 0.67, "Vzz_axis": "along a", "isotope": "35Cl", "quadrupole_coupling_size_MHz": 1.3, "highest_NQR_line_MHz": 0.695}, "Cl2": {"Vzz_1e21_V_per_m2": 0.8, "asymmetry": 0.95, "Vzz_axis": "at 25° to its shortest bond (to Na)", "isotope": "35Cl", "quadrupole_coupling_size_MHz": 1.59, "highest_NQR_line_MHz": 0.906}}}, "ground_state": {"method": "r²SCAN+rVV10", "program": "dft", "energy_above_hull_meV_per_atom": 50, "magnetic_order": "none"}, "notes_on_the_results": {"notes": ["By Löwdin's projections, Cl1's p orbital along the axis of Vzz holds 1.88 electrons, and the two across it 1.89 each on average; Cl2's p orbital along the axis of Vzz holds 1.85 electrons, and the two across it 1.84 each on average. These counts move charge from anions to cations, so they compare only between sites with like neighbours, and to about 0.03 electron. In our tests an imbalance of under 0.2 electron followed the gradient poorly.", "Where the asymmetry is near 1, Vzz's sign and axis say little."]}, "run_times": {"this_property": ["r²SCAN+rVV10 single point with electric field gradients (12 atoms, 135 k-points): 8 s on 16 vCPUs (Intel Xeon).", "r²SCAN+rVV10 single point (12 atoms, 135 k-points): 12 s on 16 vCPUs (Intel Xeon).", "Together these used 5.3 vCPU-minutes."]}}